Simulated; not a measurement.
{"formula": "Rh2Ir9Pt", "space_group": "P4/mmm", "property": "relaxed structure and formation energy", "method": {"name": "r²SCAN", "program": "our DFT code", "known_error": "On alloys and other crystals with few anions or none in our tests, it missed measured formation enthalpies by 0.05 eV per atom and volumes by 1.5% on average. Its competing phases and elements may have used any of our builds. Put on one zero, their energies agreed within 0.13 meV per atom in nine of ten, but about one magnetic run in fifty ended in another state."}, "notes": ["A learned potential took the relaxation's first steps, and DFT finished it. No distortion of lower symmetry was looked for, except any that an order of spins or orbitals brings, so the crystal may be unstable against one.", "The values with spin–orbit coupling rest on a further run, with no atom moved. All the others leave it out. In our tests on six compounds, our DFT code and VASP differed by 0.01 eV per atom on average in the coupling's effect on the formation energy.", "The hull is built from a list of measured and predicted phases of these elements, in the same method. Most of those were relaxed by a learned potential and then loosely by DFT, which in a few left the potential's cell as it was.", "In our tests the cohesive energies of 22 transition metals missed by 0.4 eV per atom on average, and a compound carries its elements' errors in proportion.", "The states at the Fermi level are averaged over about 0.1 eV.", "A label such as Ir1 counts that element's sites, in the structure's order.", "The formation energy is relative to fcc Rh, fcc Ir and fcc Pt.", "Our list of phases has no other structure of this formula, so none was compared."], "structure": {"cell": {"a": 3.843, "c": 11.54}, "sites": [["Rh", "2g", 0, 0, 0.3336], ["Ir", "1c", 0.5, 0.5, 0], ["Ir", "2e", 0, 0.5, 0.5], ["Ir", "2h", 0.5, 0.5, 0.3344], ["Ir", "4i", 0, 0.5, 0.1696], ["Pt", "1a", 0, 0, 0]], "relaxed_in": "r²SCAN", "before_relaxation": {"source": "a calculated one from the Alexandria database", "space_group": "P4/mmm", "cell": {"a": 3.875, "c": 11.634}, "sites": [["Rh", "2g", 0, 0, 0.3336], ["Ir", "1c", 0.5, 0.5, 0], ["Ir", "2e", 0, 0.5, 0.5], ["Ir", "2h", 0.5, 0.5, 0.3345], ["Ir", "4i", 0, 0.5, 0.1694], ["Pt", "1a", 0, 0, 0]]}}, "values": {"formation_energy_eV_per_atom": 0.024, "energy_above_hull_meV_per_atom": 42, "cohesive_energy_eV_per_atom": 6.7, "band_gap_eV": 0.0, "states_at_fermi_level_per_eV_per_atom": 1.07, "unenhanced_sommerfeld_coefficient_mJ_per_K2_per_mol_of_atoms": 2.52, "density_g_per_cm3": 20.76, "volume_Å3_per_atom": 14.2, "magnetic_order": "none", "formation_energy_with_spin_orbit_eV_per_atom": 0.013, "band_gap_with_spin_orbit_eV": 0.0, "states_at_fermi_level_with_spin_orbit_per_eV_per_atom": 1.06, "dimensions_of_bonding": 3, "is_polar": false, "nearest_neighbours_Å": {"Ir–Ir": 2.7, "Rh–Ir": 2.7, "Ir–Pt": 2.72}, "neighbours": {"Rh": "12 Ir (4 at 2.70 and 8 at 2.72 Å) [cuboctahedron]", "Ir1": "4 Pt at 2.72 Å and 8 Ir at 2.74 Å [cuboctahedron]", "Ir2": "8 Ir (4 at 2.71 and 4 at 2.72 Å) and 4 Rh at 2.72 Å [cuboctahedron]", "Ir3": "8 Ir (4 at 2.70 and 4 at 2.71 Å) and 4 Rh at 2.72 Å [cuboctahedron]", "Ir4": "2 Rh at 2.70 Å, 8 Ir (2 at 2.70, 4 at 2.72 and 2 at 2.74 Å) and 2 Pt at 2.74 Å [cuboctahedron]", "Pt": "12 Ir (4 at 2.72 and 8 at 2.74 Å) [cuboctahedron]"}, "shortest_distances_of_other_pairs_Å": {"Rh–Rh": 3.84, "Pt–Pt": 3.84, "Rh–Pt": 3.85}, "lowest_mixture_of_other_formulas": [{"formula": "RhIr8", "space_group": "I4/mmm", "share_of_atoms": 0.808, "formation_energy_eV_per_atom": -0.012, "structure_is_from": "Alexandria"}, {"formula": "Rh2IrPt", "space_group": "P4/mmm", "share_of_atoms": 0.128, "formation_energy_eV_per_atom": -0.05, "structure_is_from": "our own calculations"}, {"formula": "RhPt4", "space_group": "I4/m", "share_of_atoms": 0.064, "formation_energy_eV_per_atom": -0.02, "structure_is_from": "Alexandria"}], "energy_above_that_mixture_meV_per_atom": 42}, "notes_on_the_results": {"notes": ["No lower state came from starting with parallel or opposed spins."]}, "run_times": {"relaxation_and_ground_state": ["The learned potential PET-MAD, first guess at the structure, which DFT may not use (12 atoms): 17 s on 4 vCPUs (AMD EPYC).", "Our DFT code, r²SCAN single point, 21 runs (12 atoms): from 9 s (196 k-points, light settings) to 87 s (243 k-points, spin-polarised, light settings) on 4 vCPUs (Intel Xeon), summing to 13 min.", "Our DFT code, r²SCAN single point (24 atoms, 98 k-points, spin-polarised, light settings): 10 s on 16 vCPUs (AMD EPYC).", "Our DFT code, r²SCAN relaxation, 2 runs (12 atoms, 4 steps): 8 s (256 k-points) and 8 s (486 k-points) on 16 vCPUs (AMD EPYC).", "Our DFT code, r²SCAN single point with band energies (12 atoms, 256 k-points, bands at 126 k-points): 23 s on 16 vCPUs (Intel Xeon).", "Our DFT code, r²SCAN single point with density of states (12 atoms, 128 k-points, 1,024-point k-mesh for the density of states): 39 s on 4 vCPUs (Intel Xeon).", "Our DFT code, r²SCAN+SOC single point with density of states (12 atoms, 128 k-points, 1,024-point k-mesh for the density of states): 21 s on 16 vCPUs (AMD EPYC).", "Together these used 74 vCPU-minutes."]}}